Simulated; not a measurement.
{"formula": "Ag2Sn3Se4", "space_group": "C2/m", "property": "Mössbauer parameters", "of": {"nucleus": "119Sn"}, "method": {"name": "r²SCAN+rVV10", "program": "dft", "known_error": "In our tests its isomer shifts missed 27 measured ones by 0.12 mm/s on average, and its splittings were typically a quarter off, and too large for tin(II)."}, "notes": ["The parameters are for atoms at rest. Velocities are for the γ ray of 23.87 keV. The splitting has the sign of eQVzz, for the excited level's tabulated quadrupole moment Q of −132 mb (Stone, IAEA, INDC(NDS)-0833, 2021). A site's number counts its element's sites in the structure's order.", "The isomer shift is against CaSnO₃ or SnO₂, from the density at the nucleus by a straight line that is fitted to the measured shifts of 27 sites. How well it ranks similar crystals hasn't been tested.", "Spin–orbit coupling is left out, which can move the gradients at and beside Sn. In our tests it moved some heavy elements' by next to nothing, and Bi's in Bi₂Se₃ by over half.", "The remaining notes are on the crystal's structure and ground state.", "r²SCAN+rVV10 puts Cu's and Ag's filled d levels too high, so such a compound's gap is typically 0.6 to 1.1 eV too narrow, and can close."], "structure": {"cell": {"a": 13.814, "b": 4.287, "c": 9.488, "beta": 127.76}, "sites": [["Ag", "4i", 0.3123, 0, 0.6225], ["Sn", "2a", 0, 0, 0], ["Sn", "4i", 0.3775, 0, 0.2548], ["Se", "4i", 0.0627, 0, 0.3623], ["Se", "4i", 0.317, 0, 0.9146]], "relaxed_in": "r²SCAN+rVV10", "starting_structure": "a calculated one from the Alexandria database"}, "values": {"sites": {"Sn1": {"isomer_shift_mm_per_s": 3.8, "quadrupole_splitting_mm_per_s": 0.43, "Vzz_1e21_V_per_m2": -5.21, "asymmetry": 0.1, "Vzz_axis": "along c (towards a neighbouring Se)"}, "Sn2": {"isomer_shift_mm_per_s": 3.6, "quadrupole_splitting_mm_per_s": 0.51, "Vzz_1e21_V_per_m2": -6.13, "asymmetry": 0.07, "Vzz_axis": "towards a neighbouring Se"}}, "mean_isomer_shift_mm_per_s": 3.66}, "ground_state": {"method": "r²SCAN+rVV10", "program": "dft", "energy_above_hull_meV_per_atom": 73, "magnetic_order": "none"}, "notes_on_the_results": {"notes": ["By Löwdin's projections, Sn1's valence shell holds 1.91 s and 1.75 p electrons, of which the p orbital along the axis of Vzz holds 0.61 electrons, and the two across it 0.57 each on average; Sn2's valence shell holds 1.87 s and 1.74 p electrons, of which the p orbital along the axis of Vzz holds 0.61 electrons, and the two across it 0.56 each on average. These counts move charge from anions to cations, so they compare only between sites with like neighbours, and to about 0.03 electron. In our tests an imbalance of under 0.2 electron followed the gradient poorly. In a few test crystals an s electron was worth about +3.6 mm/s of shift, and a p electron −0.4."]}, "run_times": {"this_property": ["r²SCAN+rVV10 single point with electric field gradients (9 atoms, 200 k-points): 16 s on 16 vCPUs (AMD EPYC).", "r²SCAN+rVV10 single point (9 atoms, 200 k-points): 16 s on 16 vCPUs (AMD EPYC).", "Together these used 8.5 vCPU-minutes."]}}